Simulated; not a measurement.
{"material": "amorphous Al₇₃Si₁₆Zr₁₁ oxide", "family": "silicate glasses and oxynitrides", "design": {"base": "Al", "second": "Zr", "second_percent": 11, "third": "Si", "third_percent": 16, "fourth": null, "fourth_percent": 0, "nitrogen": 0}, "nominal_atomic_percent": {"Al": 27.7, "O": 62.05, "Si": 6.07, "Zr": 4.17}, "method": "One cell of this glass, which learned potentials quenched from the melt and DFT then relaxed. One cell's values scatter about the glass's. Springs kept the hot anions from pairing. So fast a quench leaves more disorder than a real glass has, and the composition may really crystallise or unmix. VASP then calculated the cells in r²SCAN+rVV10 at one k-point, without spin. A learned potential proposes how the ions follow a strain or a field, and directions in which it slides are pinned. That can leave one cell's modulus a fifth too high. The moduli are Voigt's averages, an upper bound. Neighbours are counted within 1.32 times the cation's usual distance to its three nearest anions, and their means are over the cations. The mean bond length averages each kind of bond's median. The formation energy is from the elements' crystals and molecules, with no correction. The electrons' responses are plain r²SCAN's. The spectrum is of independent electrons on a finer mesh, with the empty bands raised by HSE06's shift. Tauc's line is fitted where α is 30,000 to 200,000 per cm, and no gap is given where it ends well below the cells' lowest transitions. The index is at 633 nm, from ε∞ in a finite field, with that spectrum's dispersion.", "check_against_measurements": {"summary": "Against measurements on dense films and bulk glasses of oxides and oxynitrides, this method's mean error, and its root-mean-square error in a change, were: density 1% low and 5% (45 cases); Young's modulus 18% low and 21% (29 cases); index 1% high and 3% (34 cases); dielectric constant κ 3% low and 37% (76 cases); Tauc gap 13% low and 23% (31 cases, and 1 with no value). Over amorphous materials of all sorts, they were 1% high and 2% for 50 bond lengths, and 1% high and 13% for 53 coordination numbers. No formation energy or thermal conductivity was compared.", "properties": {"density": {"bar": "met", "least_change_taken_as_resolved": "12%"}, "Young's modulus": {"bar": "missed, with an error in a change of 21% (23% among films), against a bar of 11% and 64% for predicting no change", "least_change_taken_as_resolved": "26%"}, "refractive index": {"bar": "missed, with an error in a change of 4.1% among films, against a bar of 3.5% and 19% for predicting no change", "least_change_taken_as_resolved": "7%"}, "dielectric constant κ": {"bar": "missed, with an error in a change of 37% (45% among films), against a bar of 15% and 90% for predicting no change", "least_change_taken_as_resolved": "45%"}, "Tauc gap": {"bar": "missed, with an error in a change of 23%, against a bar of 9% and 39% for predicting no change", "least_change_taken_as_resolved": "26%"}, "mean bond length": {"bar": "missed, with an error in a change of 2.7% among films, against a bar of 2% and 22% for predicting no change", "least_change_taken_as_resolved": "4%"}, "mean coordination number": {"bar": "missed, with an error in a change of 13% (15% among films), against a bar of 10% and 69% for predicting no change", "least_change_taken_as_resolved": "17%"}}}, "atoms_in_the_cell": {"Al": 28, "O": 62, "Si": 6, "Zr": 4}, "density_g_per_cm3": 3.372, "youngs_modulus_gpa": 159.608, "mean_coordination": 4.684, "mean_bond_length_angstrom": 1.827, "formation_energy_ev_per_atom": -3.224, "static_dielectric_constant": 8.867, "refractive_index": 1.72, "tauc_gap_ev": 5.932, "bulk_modulus_gpa": 126.905, "shear_modulus_gpa": 61.845, "electronic_dielectric_constant": 2.906, "hse06_gap_between_levels_at_gamma_ev": 5.329, "failures": [], "structure_from_the_learned_potential": {"cubic_cell_side_angstrom": 10.43, "positions_angstrom": {"Al": [[0.248, 1.736, 7.17], [5.408, 3.485, 9.104], [8.122, 3.37, 8.049], [4.47, 8.393, 1.622], [3.136, 4.673, 6.24], [0.7, 7.251, 6.879], [10.076, 8.631, 9.118], [7.738, 0.812, 8.694], [1.362, 2.377, 1.152], [4.221, 3.6, 4.089], [9.127, 6.79, 1.026], [1.861, 9.591, 1.209], [3.318, 0.843, 3.289], [2.621, 7.17, 4.979], [6.985, 8.788, 10.138], [9.609, 4.557, 6.041], [9.2, 9.654, 6.254], [6.346, 5.094, 6.04], [2.628, 1.38, 9.403], [6.462, 0.335, 5.965], [5.198, 7.99, 5.204], [8.414, 5.58, 3.452], [3.015, 8.204, 9.139], [9.38, 0.421, 0.449], [0.3, 7.688, 3.521], [10.038, 5.519, 8.954], [4.502, 4.993, 1.0], [5.327, 6.153, 3.205]], "O": [[9.594, 7.004, 9.743], [2.589, 3.843, 4.738], [5.044, 6.612, 1.447], [8.994, 7.26, 3.493], [3.997, 4.485, 9.778], [8.825, 4.312, 9.372], [9.655, 8.345, 7.326], [2.961, 8.35, 0.461], [8.48, 5.251, 1.693], [7.869, 0.113, 6.996], [7.295, 2.875, 2.697], [4.192, 6.471, 4.563], [1.962, 2.978, 10.001], [2.211, 2.129, 2.704], [7.944, 4.297, 6.532], [0.366, 6.819, 1.666], [0.236, 3.144, 6.107], [9.005, 9.648, 4.466], [1.8, 1.256, 7.871], [7.95, 8.041, 1.141], [10.119, 5.769, 7.185], [6.812, 5.592, 4.24], [1.458, 8.21, 8.26], [2.769, 5.426, 1.238], [6.205, 10.219, 9.025], [0.972, 8.072, 5.256], [10.11, 2.01, 0.934], [3.358, 9.71, 2.463], [6.686, 2.446, 8.323], [3.554, 8.596, 5.698], [6.822, 1.783, 5.069], [4.734, 1.988, 3.544], [9.23, 1.967, 8.101], [0.721, 9.368, 2.855], [5.939, 6.851, 6.513], [6.113, 3.892, 0.299], [0.263, 0.185, 6.328], [4.846, 4.182, 5.678], [10.287, 1.432, 3.795], [2.811, 3.858, 7.703], [0.356, 9.578, 0.099], [7.915, 1.486, 10.403], [4.903, 0.5, 6.815], [4.15, 7.074, 8.511], [8.588, 9.726, 9.521], [2.209, 0.796, 0.559], [8.912, 10.313, 2.076], [3.488, 9.928, 8.664], [5.851, 9.212, 0.993], [4.364, 1.815, 9.133], [1.295, 5.376, 9.337], [1.713, 6.48, 3.531], [6.7, 7.413, 9.082], [6.478, 0.358, 2.868], [5.881, 4.985, 8.043], [5.524, 7.984, 3.317], [0.812, 4.17, 2.206], [6.443, 9.235, 5.147], [2.646, 0.753, 4.913], [2.184, 6.159, 6.357], [4.772, 4.502, 2.731], [9.686, 4.695, 4.318]], "Si": [[2.47, 4.317, 9.2], [1.48, 5.676, 2.071], [9.912, 10.392, 3.336], [4.864, 0.396, 8.418], [5.66, 6.646, 8.168], [6.433, 1.794, 3.523]], "Zr": [[2.343, 10.132, 6.439], [0.815, 3.125, 4.011], [7.26, 9.027, 2.883], [7.969, 3.299, 0.858]]}}, "structure_relaxed_by_dft": {"cubic_cell_side_angstrom": 10.395, "positions_angstrom": {"Al": [[0.24, 1.724, 7.149], [5.386, 3.46, 9.075], [8.079, 3.354, 8.016], [4.453, 8.362, 1.623], [3.133, 4.664, 6.221], [0.702, 7.225, 6.855], [10.045, 8.605, 9.081], [7.706, 0.805, 8.662], [1.35, 2.401, 1.159], [4.208, 3.586, 4.076], [9.098, 6.778, 1.016], [1.849, 9.553, 1.216], [3.305, 0.841, 3.283], [2.615, 7.151, 4.957], [6.964, 8.765, 10.105], [9.583, 4.541, 6.012], [9.153, 9.609, 6.231], [6.333, 5.067, 6.018], [2.611, 1.359, 9.39], [6.432, 0.338, 5.948], [5.185, 7.959, 5.187], [8.383, 5.557, 3.433], [3.0, 8.17, 9.119], [9.351, 0.423, 0.435], [0.3, 7.667, 3.504], [9.995, 5.498, 8.92], [4.514, 4.963, 0.983], [5.311, 6.129, 3.186]], "O": [[9.562, 6.984, 9.706], [2.583, 3.853, 4.718], [5.047, 6.588, 1.43], [8.961, 7.238, 3.469], [3.988, 4.476, 9.727], [8.784, 4.293, 9.336], [9.616, 8.305, 7.297], [2.945, 8.308, 0.474], [8.456, 5.243, 1.678], [7.832, 0.103, 6.977], [7.288, 2.889, 2.705], [4.179, 6.439, 4.55], [1.957, 2.968, 9.975], [2.217, 2.142, 2.699], [7.921, 4.275, 6.498], [0.37, 6.807, 1.652], [0.24, 3.13, 6.086], [8.967, 9.607, 4.45], [1.775, 1.234, 7.864], [7.923, 8.023, 1.132], [10.085, 5.748, 7.156], [6.79, 5.574, 4.223], [1.452, 8.19, 8.231], [2.777, 5.405, 1.231], [6.181, 10.171, 8.998], [0.973, 8.056, 5.236], [10.067, 2.015, 0.924], [3.347, 9.669, 2.472], [6.65, 2.418, 8.282], [3.545, 8.571, 5.68], [6.814, 1.783, 5.062], [4.723, 1.975, 3.547], [9.193, 1.956, 8.083], [0.722, 9.343, 2.842], [5.93, 6.827, 6.486], [6.092, 3.87, 0.304], [0.246, 0.176, 6.306], [4.838, 4.159, 5.662], [10.24, 1.436, 3.781], [2.778, 3.829, 7.664], [0.357, 9.547, 0.094], [7.872, 1.474, 10.368], [4.874, 0.498, 6.795], [4.141, 7.055, 8.479], [8.563, 9.695, 9.483], [2.19, 0.795, 0.585], [8.882, 10.282, 2.06], [3.467, 9.893, 8.658], [5.823, 9.191, 0.982], [4.342, 1.81, 9.117], [1.285, 5.364, 9.309], [1.709, 6.458, 3.518], [6.698, 7.387, 9.05], [6.466, 0.366, 2.848], [5.875, 4.959, 8.013], [5.491, 7.964, 3.306], [0.803, 4.149, 2.175], [6.425, 9.207, 5.125], [2.611, 0.771, 4.9], [2.179, 6.146, 6.342], [4.764, 4.477, 2.716], [9.666, 4.691, 4.293]], "Si": [[2.459, 4.301, 9.164], [1.481, 5.655, 2.054], [9.874, 10.362, 3.325], [4.842, 0.393, 8.401], [5.653, 6.619, 8.139], [6.421, 1.797, 3.514]], "Zr": [[2.322, 10.089, 6.42], [0.822, 3.116, 4.006], [7.241, 8.996, 2.877], [7.968, 3.281, 0.86]]}}, "run_times": ["melt and quench on the learned potential PET-MAD-S 1.6, 6 runs (100 to 103 atoms): 4,053 to 4,191 s each on 4 vCPUs (AMD EPYC).", "r²SCAN+rVV10 relaxation in VASP, 6 runs (100 to 103 atoms): 223 to 374 s each on 16 vCPUs (AMD EPYC, Intel Xeon).", "r²SCAN response to a field in VASP, 4 runs (100 to 103 atoms): 814 to 1,077 s each on 16 vCPUs (AMD EPYC, Intel Xeon).", "r²SCAN+rVV10 force constants in VASP, 4 runs (100 to 103 atoms): 515 to 651 s each on 16 vCPUs (AMD EPYC).", "r²SCAN+rVV10 elastic constants in VASP, 6 runs (100 to 103 atoms): 518 to 1,221 s each on 16 vCPUs (AMD EPYC, Intel Xeon).", "HSE06 levels in VASP, 4 runs (100 to 103 atoms): 98 to 170 s each on 16 vCPUs (AMD EPYC).", "r²SCAN optical spectrum in VASP, 4 runs (100 to 103 atoms): 366 to 879 s each on 16 vCPUs (AMD EPYC, Intel Xeon)."]}